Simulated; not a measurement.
{"subject": "Diffusion of one Co adatom on Cu(100)", "series": ["Adatoms on Cu(100), in which the adatom changes", "Co adatoms on metals' fcc (100) faces, in which the substrate's metal changes"], "substrate": "The cell has Cu₈₀ and one adatom, in 10.07 × 10.07 Å at 90°, and is 22.6 Å high. It was cut from the fcc crystal (a = 3.561 Å in r²SCAN+rVV10), with close-packed rows along x, and its lowest 32 atoms are held. The clean slab was relaxed in each semilocal method, also from one random shake, which found nothing lower by over 0.02 eV. No other reconstruction was tried, whatever the real face does.", "method": {"r²SCAN+rVV10": "Plane-wave PAW in the DFT code, with a cutoff of 510 eV (the middle of a smooth one), 3 × 3 k-points centred on Γ, Gaussian smearing of 0.15 eV extrapolated to zero, and a dipole correction. Spin is collinear, with a free moment. Each site and saddle is converged to 0.03 eV/Å on DFT's own forces, and each saddle's DFT curvature along its path is negative or nearly zero, unless a doubt says otherwise. Forces had an SCF tolerance of 1e-6 eV an atom, which is looser than the default. Each energy had the default, and the program's search for lower electronic states.", "PBEsol": "Converged in the same way at its own lattice constant (+0.1%), with a cutoff of 420 eV. Its points began at r²SCAN+rVV10's, and it had no search of its own for other sites or paths.", "RPBE": "Converged in the same way at its own lattice constant (+3.2%), with a cutoff of 420 eV. Its points began at r²SCAN+rVV10's, and it had no search of its own for other sites or paths.", "search": "The learned potential PET-OMat-S v1.0.0, corrected to this case's 15 r²SCAN+rVV10 points, proposed the structures. From 5 unlike places it found 1 site and traced 1 path between sites, and 2 exchanges with one surface atom, of which DFT followed the lowest if it came within about 0.6 eV of the hops. Every energy here is DFT's, but which sites a saddle joins, and the stability of each point in other directions, rest on that corrected potential.", "left_out": "The energies have no zero-point or thermal part, and no spin–orbit coupling. The cell is neutral, and the surface has no defects but those named."}, "known_errors": ["Against 87 measured barriers on flat faces, mostly of metals, r²SCAN+rVV10's median error is 26% (0.08 eV), more often too high than too low, which misses our mark of 20%. Between cases that share an adatom or a substrate and differ by over 0.1 eV, it has the right order in 169 of 186 pairs, with a mean error of 47% of the mean difference. The measurements have errors too, and those of different laboratories sometimes differ severalfold. On the 67 that all three have, the median errors are 25% in r²SCAN+rVV10, 26% in PBEsol and 19% in RPBE.", "Against 26 measured adsorption energies of metal atoms, nearly all on metals, r²SCAN+rVV10's median error is 26% (0.53 eV; always guessing the measured median gives 15%), and it binds too strongly in 21. That misses our mark of 10%.", "A harder search from other starts, begun on another potential, was made for 24 random cases of this sort. It changed none of 31 barriers by over 0.03 eV, and 2 more had a value in only one of the searches. Rearranged structures are only met by chance, and it met one over 0.1 eV below the usual search's lowest in 1 of those cases. In one its lowest site was 1.6 eV (20%) higher.", "In 15 random cases on flat metals, two more layers with a finer k-mesh and more vacuum changed barriers by a mean of 0.01 eV (2% of their mean size) and at most 0.03 eV, and adsorption energies by a mean of 0.04 eV (1% or less of their mean size) and at most 0.14 eV. In 1 case the larger cell gave no barrier. In one more the two cells' lowest sites were unlike structures, 2.8 eV apart.", "In 11 random cases on flat metals, a wider cell changed barriers by a mean of 0.01 eV (3% of their mean size) and at most 0.07 eV, and adsorption energies by a mean of 0.04 eV (1% of their mean size) and at most 0.11 eV. In one more the two cells' lowest sites were unlike structures, 1.1 eV apart."], "meanings": "An adsorption energy is from the clean slab and the free atom, and is negative where the atom binds. A barrier for hopping is the highest saddle on the lowest route that was found from the adatom's lowest site to a copy of it, less that site's energy. A structure counts as rearranged, and not as a site, if an atom of the slab has left its place, or if the adatom lies over 2 Å below where it would touch the slab from above (by covalent radii). In an exchange the adatom takes a surface atom's place, and that atom becomes the adatom. Its barrier also counts from the lowest site.", "energies_eV": {"barrier for hopping, in the easiest direction": {"r²SCAN+rVV10": 0.624, "PBEsol": 0.758, "RPBE": 0.573}, "barrier for exchange with a surface atom": {"r²SCAN+rVV10": 0.934, "PBEsol": 0.824, "RPBE": 0.712}, "adsorption energy": {"r²SCAN+rVV10": -3.412, "PBEsol": -3.704, "RPBE": -2.613}}, "agreement_between_methods": ["The barrier for hopping spans 0.185 eV among these 3 methods, or 28% of their mean size.", "The adsorption energy spans 1.091 eV among these 3 methods, or 34% of their mean size.", "Of the easiest hop and exchange, the easiest hop is lower in r²SCAN+rVV10, PBEsol and RPBE.", "They agree on the sign of each energy that more than one of them gives."], "rates_per_second": {"about": "At 25, 100, 250 and 400 °C, for crossing one copy of that saddle from the site that its barrier counts from, by transition-state theory with no tunnelling or recrossing. Every method takes r²SCAN+rVV10's prefactors, which treat the adatom alone, on a held slab, as a quantum harmonic oscillator. The prefactors haven't been checked against measurements, and an error of 0.1 eV in a barrier changes a rate 49-fold at 25 °C and 5.6-fold at 400 °C.", "hopping, in the easiest direction": {"prefactor": "3.8e12, 3.8e12, 3.7e12, 3.7e12 (from vibrations of 4.0, 4.0 and 5.3 THz at the site, and 3.9 and 5.9 THz across the saddle)", "r²SCAN+rVV10": "1.1e2, 1.4e4, 3.6e6, 7.9e7", "PBEsol": "5.8e-1, 2.2e2, 1.9e5, 7.9e6", "RPBE": "7.8e2, 6.8e4, 1.1e7, 1.9e8", "fastest_over_slowest": "1.3e3, 3.2e2, 61, 24"}, "exchange with a surface atom": {"prefactor": "3.8e12, 3.8e12, 3.7e12, 3.7e12 (assumed to be that for hopping in the easiest direction, so these rates may be tenfold off or more)", "r²SCAN+rVV10": "6.1e-4, 9.1e-1, 3.8e3, 3.8e5", "PBEsol": "4.4e-2, 2.8e1, 4.3e4, 2.5e6", "RPBE": "3.5e0, 9.1e2, 5.2e5, 1.7e7", "fastest_over_slowest": "5.7e3, 1.0e3, 1.4e2, 46"}}, "routes_in_r²SCAN+rVV10": {"barrier for hopping, in the easiest direction": "Routes of this height span the whole plane. On the corrected potential one of them has 1 move, of 2.5 Å, and advances by (0.0, 2.5) Å.", "barrier for exchange with a surface atom": "On the corrected potential the Cu atom that is pushed out ends 3.6 Å from where the adatom was."}, "sites_and_saddles_in_r²SCAN+rVV10": {"lowest site": {"place": "a fourfold hollow", "nearest_neighbours_A": "4 Cu at 2.40", "height_over_the_clean_slab's_outermost_atom_A": 1.59, "most_displaced_atom_of_the_slab": "Cu, by 0.04 Å", "adatom's_Bader_charge_e": 0.15, "adatom's_Hirshfeld_moment_muB": 2.11, "cell's_moment_muB": 2.01, "change_in_the_work_function_eV": -0.24, "atoms_around_the_adatom_A": "Co 0.00 0.00 0.00; Cu 1.28 1.28 -1.57; Cu -1.29 1.28 -1.57; Cu 1.28 -1.29 -1.57; Cu -1.29 -1.29 -1.57; Cu 0.00 0.00 -3.33; Cu 0.00 2.51 -3.32; Cu 2.52 0.00 -3.32; Cu -2.52 0.00 -3.32; Cu 0.00 -2.52 -3.32"}, "saddle of the hop": {"energy_over_the_lowest_site_eV": 0.624, "place": "a bridge", "nearest_neighbours_A": "2 Cu at 2.30", "height_over_the_clean_slab's_outermost_atom_A": 1.81, "most_displaced_atom_of_the_slab": "Cu, by 0.10 Å", "adatom's_Bader_charge_e": 0.16, "adatom's_Hirshfeld_moment_muB": 2.16, "cell's_moment_muB": 2.13, "change_in_the_work_function_eV": -0.34, "adatom's_rough_share_of_the_motion_along_the_path": 0.93, "atoms_around_the_adatom_A": "Co 0.00 0.00 0.00; Cu 1.32 0.00 -1.88; Cu -1.32 0.00 -1.88; Cu -1.25 2.47 -1.75; Cu 1.25 -2.47 -1.75; Cu -1.25 -2.47 -1.75; Cu 1.25 2.47 -1.75; Cu 0.00 -1.27 -3.57; Cu 0.00 1.27 -3.57; Cu -3.79 0.00 -1.82"}, "saddle of the exchange": {"energy_over_the_lowest_site_eV": 0.934, "nearest_neighbours_A": "2 Cu at 2.31, 1 Cu at 2.33, 1 Cu at 2.57, 1 Cu at 2.70", "height_over_the_clean_slab's_outermost_atom_A": 1.0, "most_displaced_atom_of_the_slab": "Cu, by 1.55 Å, with its neighbours 2 Cu at 2.28, 1 Co at 2.33, 1 Cu at 2.48, 1 Cu at 2.65 Å", "adatom's_Bader_charge_e": 0.18, "adatom's_Hirshfeld_moment_muB": 2.07, "cell's_moment_muB": 2.06, "change_in_the_work_function_eV": -0.02, "adatom's_rough_share_of_the_motion_along_the_path": 0.37, "atoms_around_the_adatom_A": "Co 0.00 0.00 0.00; Cu -0.88 1.87 -1.03; Cu 1.87 -0.88 -1.03; Cu -1.64 -1.64 -0.03; Cu 1.68 1.68 -0.95; Cu 0.42 0.42 -2.64; Cu 0.49 -2.06 -2.70; Cu -2.06 0.49 -2.70; Cu -3.45 -0.66 -1.01; Cu -0.66 -3.45 -1.01; Cu -1.99 -1.99 -2.63; Cu 1.79 -3.35 -1.01; Cu -3.35 1.79 -1.01; Cu 2.97 0.47 -2.75; Cu 0.47 2.97 -2.75"}, "end of the exchange": {"nearest_neighbours_A": "1 Cu at 2.41, 3 Cu at 2.50, 2 Cu at 2.53, 3 Cu at 2.57", "height_over_the_clean_slab's_outermost_atom_A": 0.07, "most_displaced_atom_of_the_slab": "Cu, by 2.42 Å, with its neighbours 1 Cu at 2.37, 2 Cu at 2.38, 1 Co at 2.41 Å", "place": "in the place of the atom that it pushed out", "adatom's_Bader_charge_e": 0.19, "adatom's_Hirshfeld_moment_muB": 1.93, "cell's_moment_muB": 1.97, "change_in_the_work_function_eV": -0.17, "atoms_around_the_adatom_A": "Co 0.00 0.00 0.00; Cu -1.32 -1.32 1.52; Cu -0.03 2.50 -0.07; Cu 2.50 -0.02 -0.07; Cu 1.23 1.23 -1.81; Cu 1.22 -1.28 -1.80; Cu -1.28 1.22 -1.80; Cu -1.29 -1.29 -1.80; Cu -0.02 -2.57 -0.04; Cu -2.57 -0.01 -0.04; Cu 2.48 2.48 -0.07; Cu 2.48 -2.54 -0.07; Cu -2.54 2.48 -0.07; Cu -0.03 -0.03 -3.59; Cu -2.58 -2.58 -0.05"}}, "clean_surface": {"work_function_eV": {"r²SCAN+rVV10": 4.6, "PBEsol": 4.63, "RPBE": 4.31}, "top_layer's_d_band_centre_from_the_Fermi_level_eV": {"r²SCAN+rVV10": {"Cu": -2.51}}}, "free_atom": {"moment_muB": {"r²SCAN+rVV10": 3.0, "PBEsol": 3.0, "RPBE": 3.0}}, "run_times": ["r²SCAN+rVV10 relaxation of a bulk metal in the DFT code (1 atoms): 8 s on 8 vCPUs (AMD EPYC).", "r²SCAN+rVV10 relaxation of a clean slab (80 atoms): 375 s on 16 vCPUs (AMD EPYC).", "search for sites and paths on the learned potential PET-OMat-S v1.0.0 (81 atoms): 69 s on 8 vCPUs (AMD EPYC).", "r²SCAN+rVV10 single points that steer the search in the DFT code, 4 runs (81 atoms): 237 to 487 s each on 16 vCPUs (AMD EPYC).", "search for sites and paths on the learned potential PET-OMat-S v1.0.0, corrected to the DFT points so far, 5 runs (81 atoms): 77 to 165 s each on 8 vCPUs (AMD EPYC, Intel Xeon).", "r²SCAN+rVV10 points that settle a minimum, and its search for lower states, in the DFT code, 2 runs (81 atoms): 495 to 514 s each on 16 vCPUs (AMD EPYC).", "r²SCAN+rVV10 points that settle a saddle, and its search for lower states, in the DFT code, 2 runs (81 atoms): 827 to 932 s each on 16 vCPUs (AMD EPYC).", "r²SCAN+rVV10 single point of a clean slab, with the search for lower states, in the DFT code (80 atoms): 366 s on 16 vCPUs (AMD EPYC).", "r²SCAN+rVV10 states of a free atom in the DFT code (1 atoms): 152 s on 8 vCPUs (AMD EPYC).", "r²SCAN+rVV10 single points for the adatom's vibrations in the DFT code, 2 runs (81 atoms): 729 to 1,218 s each on 16 vCPUs (AMD EPYC).", "PBEsol relaxation of a bulk metal in the DFT code (1 atoms): 7 s on 8 vCPUs (AMD EPYC).", "PBEsol relaxation of a clean slab, 2 runs (80 atoms): 21 to 191 s each on 16 vCPUs (AMD EPYC).", "PBEsol single point of a clean slab, with the search for lower states, in the DFT code (80 atoms): 195 s on 16 vCPUs (AMD EPYC).", "PBEsol states of a free atom in the DFT code (1 atoms): 26 s on 8 vCPUs (AMD EPYC).", "PBEsol points that settle a minimum, and its search for lower states, in the DFT code (81 atoms): 248 s on 16 vCPUs (AMD EPYC).", "PBEsol points that settle a saddle, and its search for lower states, in the DFT code, 2 runs (81 atoms): 421 to 518 s each on 16 vCPUs (AMD EPYC).", "RPBE relaxation of a bulk metal in the DFT code (1 atoms): 6 s on 8 vCPUs (AMD EPYC).", "RPBE relaxation of a clean slab, 2 runs (80 atoms): 19 to 221 s each on 16 vCPUs (AMD EPYC).", "RPBE single point of a clean slab, with the search for lower states, in the DFT code (80 atoms): 235 s on 16 vCPUs (AMD EPYC).", "RPBE states of a free atom in the DFT code (1 atoms): 30 s on 8 vCPUs (AMD EPYC).", "RPBE points that settle a minimum, and its search for lower states, in the DFT code (81 atoms): 730 s on 16 vCPUs (AMD EPYC).", "RPBE points that settle a saddle, and its search for lower states, in the DFT code, 2 runs (81 atoms): 388 to 875 s each on 16 vCPUs (AMD EPYC)."]}